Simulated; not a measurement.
{"material": "a (111) superlattice of perovskite SrTiO₃ and CaTiO₃, with 3 and 1 planes of cations in turn, stress-free", "wanted": "its permittivity, soft modes and gap, as a capacitor's dielectric", "series": ["a (111) superlattice of perovskite SrTiO₃ and another oxide, with 3 and 1 planes of cations in turn, stress-free: that oxide changes", "a (111) superlattice of perovskite SrTiO₃ and CaTiO₃, stress-free: the number of planes of each changes", "a (hkl) superlattice of perovskite SrTiO₃ and CaTiO₃, with 3 and 1 planes of cations in turn, stress-free: the layers' plane changes"], "method": "Plane-wave PAW DFT in VASP 6.6.1 (a patched build, r10), at 0 K and without spin, in a neutral periodic cell, Sr₆Ca₂Ti₈O₂₄. It has a cutoff of 600 eV, mostly the GW potentials, a correction for Pulay stress, and 8 k-points, moved a quarter of a step off Γ. The learned potential PET-MAD searched for distortions from 34 shaken starts, and PBEsol relaxed its lowest 3 minima and went on from the lowest. Each functional relaxed the atoms and the lattice itself, and went on downhill wherever a vibration at Γ was unstable, alone or with a strain, whose stiffness was taken from the learned potential. So only distortions with this cell's period were tried. Force constants are by central differences: along all 117 directions in PBEsol, and along the soft and polar ones (20 in r²SCAN+rVV10 and 30 in the LDA) in the others, with PBEsol's between the rest. Optical permittivities and Born charges are by perturbation theory, which VASP doesn't have for meta-GGAs. So each permittivity that is labelled r²SCAN+rVV10 has that functional's structure and forces, but PBEsol's optical part and Born charges on that structure. For fields of 1 MV/cm, the atoms are relaxed at fixed strain under the field's forces on their zero-field Born charges, with the symmetry that the field leaves. Gaps are on a finer mesh through Γ. A hybrid's is for the r²SCAN+rVV10 structure, as PBEsol's gap there plus the hybrid's change from it on a coarse mesh. The dielectric-dependent hybrid is PBE0 with its share of exact exchange set to 1 over PBEsol's mean optical permittivity there.", "definitions": "Permittivities are relative and at fixed strain, for one domain with classical ions at 0 K, and have no part from moving walls, hopping defects or carriers. a, b and c are the conventional axes of the ideal perovskite structure, as this cell deforms them. Where it shears them, values along a, b and c are along the three perpendicular directions that lie nearest to them. A mean is a third of the trace. A numerical range is for every force constant being 0.1 eV/Å² stiffer or softer, and a permittivity is given as over a value where a direction that carries a dipole is too flat to resolve. The permittivity between two fields is the change in electric displacement over the change in field, each applied to the relaxed cell. An axis's soft mode is the lowest transverse vibration that gives at least a tenth of the ions' permittivity along it, or else the one that gives most. Where several give about a tenth, a slight change in the forces can change which that is. A negative frequency is an imaginary one. A polar distortion is one that allows a polarisation which the ions on their ideal sites wouldn't, and may be only a dopant's off-centring. Shifts are from the nearest ideal sites, less the anions' mean shift. Their polarisation has no part from the electrons, and includes that of the atoms that move around a dopant or vacancy, which isn't ferroelectricity. Space groups hold within 0.012 Å, and coordinations are Hoppe's effective ones. A cell's framework is the bonds of the cations on Ti's sites, up to 1.3 times each one's mean length. The cell counts as its phase while it keeps most of the ideal framework's bonds, gains few others, and keeps roughly its shape, so it may be tilted, distorted, or rebuilt around a dopant.", "known_errors": ["Against measurements, where the first method is judged by marks that were set beforehand. In these checks alone, a cell with any polar distortion counts as having a 1/ε of 0, since none of the measured crystals is ferroelectric.", "1/ε of titanates and KTaO₃ at room temperature, in r²SCAN+rVV10, PBEsol and the LDA: 5 values are off by a mean 46%, 61% and 32%, or with signs −43%, −61% and −12% (mark 20%). That misses. Scored again afterwards, with each polar cell's own permittivity: 5 values are off by a mean 36%, 42% and 32%, or with signs −33%, −41% and −12%.", "1/ε of rutile, titanates and BaZrO₃ under 50 K, in r²SCAN+rVV10, PBEsol and the LDA: 6 values are off by a mean 32%, 49% and 31%, or with signs −27%, −49% and −2.7% (mark 20%). That misses.", "1/ε between undoped oxides or their axes, in r²SCAN+rVV10, PBEsol and the LDA: 20 changes are off by 23%, 24% and 26% of their mean size (mark 50%); the sign is right in 20, 20 and 20 of 20 (mark 80%). That passes. Scored again afterwards, with each polar cell's own permittivity: 20 changes are off by 24%, 26% and 26% of their mean size; the sign is right in 20, 19 and 20 of 20.", "Whether a crystal, alloy or strained film is ferroelectric when cold, in r²SCAN+rVV10, PBEsol and the LDA: it's right in 17, 15 and 17 of 19 (mark 80%). That passes.", "SrTiO₃'s permittivity between ±1 MV/cm at room temperature, from a fit that is probably extrapolated, and which of two directions in rutile a field lowers more, in r²SCAN+rVV10, PBEsol and the LDA: 1 value is off by 39%, 54% and 17%, or with signs 39%, 54% and 17% (mark 30%); the sign is right in 1, 1 and 1 of 1 (mark 100%). That misses.", "Undoped oxides' soft modes at room temperature, in r²SCAN+rVV10, PBEsol and the LDA: 11 values are off by a mean 17%, 27% and 15%, or with signs −14%, −27% and −9% (mark 15%). That misses.", "Undoped oxides' lattice constants at room temperature, in r²SCAN+rVV10, PBEsol and the LDA: 12 values are off by a mean 0.2%, 0.3% and 1.2%, or with signs −0.2%, −0.3% and −1.2% (mark 0.5%). That passes.", "Undoped oxides' optical permittivity, which for the first method is PBEsol's on its structure, in r²SCAN+rVV10, PBEsol and the LDA: 7 values are off by a mean 15%, 16% and 15%, or with signs 15%, 16% and 15% (mark 10%). That misses.", "Undoped oxides' gaps, mostly optical ones, in HSE06, the dielectric-dependent hybrid, r²SCAN+rVV10, PBEsol and the LDA: 18 values are off by a mean 8%, 6%, 29%, 42% and 40%, or with signs −2.6%, 3.0%, −29%, −42% and −40% (mark 10%); 11 changes are off by 38%, 20%, 38%, 48% and 43% of their mean size (mark 50%); the sign is right in 10, 11, 10, 9 and 10 of 11 (mark 80%). That passes.", "No superlattice has a check against measurements.", "Undoped SrTiO₃ is slightly ferroelectric here in r²SCAN+rVV10 and PBEsol, but not in the LDA, so a change that undoes this can raise its permittivity. The real crystal isn't polar even when cold, because of its ions' quantum motion, which is left out here.", "A ferroelectric cell's permittivity is that of one frozen domain. So a dopant or strain that makes it more polar can lower it here, and yet raise it at room temperature, by bringing the Curie point nearer. No such permittivity has a check against measurements.", "A finer k-mesh moved a soft mode's force constant by up to 0.1 eV/Å² in rutile, anatase and SrTiO₃, which is about 3% of a permittivity of 100, and 30% of one of 1,000. Equivalent axes can differ by as much. Four cases were repeated whole on finer meshes, which moved their gaps by under 1%.", "In the first 63 repeats in Quantum ESPRESSO, with other potentials, PBEsol's 1/ε differed by a median 3%. Soft crystals differed more: KTaO₃'s permittivity was about 330 here and 2,500 there, and BaO's 109 and 75.", "The learned potential slightly favours polar forms. Of the first 135 cells that were searched again from another seed, two ended lower, by 1 and 4 meV per formula unit. "], "doubts": ["Some of these results are doubtful; see the notes after them."], "static_permittivity_normal_to_the_layers": {"r²SCAN+rVV10": 130, "PBEsol": 84.6, "LDA": 291}, "static_permittivity_along_a_b_c": {"r²SCAN+rVV10": [165, 172, 187], "PBEsol": [116, 116, 116], "LDA": [206, 143, 329]}, "mean_static_permittivity": {"r²SCAN+rVV10": 175, "PBEsol": 116, "LDA": 226}, "principal_static_permittivities": {"r²SCAN+rVV10": [129, 189, 205], "PBEsol": [84.6, 132, 132], "LDA": [129, 202, 347]}, "optical_permittivity_along_a_b_c": {"PBEsol on the r²SCAN+rVV10 structure": [6.12, 6.13, 6.16], "PBEsol": [6.04, 6.04, 6.04], "LDA": [6.3, 6.2, 6.31]}, "normal to the layers": {"static_permittivity's_numerical_range": {"r²SCAN+rVV10": [122, 142], "PBEsol": [81.2, 88.5], "LDA": [258, 339]}, "permittivity_between_fields_of_±1_MV_per_cm": {"r²SCAN+rVV10": 359, "PBEsol": 404, "LDA": 332}, "polarisation_gained_in_each_field_uC_per_cm2": {"r²SCAN+rVV10": [8.06, 55.42], "PBEsol": [6.07, 65.29], "LDA": [16.86, 41.8]}, "energy_stored_in_each_field_J_per_cm3": {"r²SCAN+rVV10": [3.63, 3.71], "PBEsol": [2.85, 2.81], "LDA": [7.65, 13.04]}}, "soft_mode_along_a_b_c_per_cm": {"r²SCAN+rVV10": [45, 45, 42], "PBEsol": [55, 55, 55], "LDA": [84, 84, 74]}, "its_share_of_the_ions'_permittivity": {"r²SCAN+rVV10": [0.22, 0.2, 0.34], "PBEsol": [0.24, 0.24, 0.24], "LDA": [0.16, 0.19, 0.37]}, "the_cell's_lowest_and_highest_optical_vibration_per_cm": {"PBEsol": [54, 820]}, "gap_eV": {"r²SCAN+rVV10": 2.65, "PBEsol": 2.35, "LDA": 2.14, "HSE06": 3.78, "dielectric-dependent hybrid": 3.72}, "dielectric-dependent_hybrid's_share_of_exact_exchange": 0.163, "space_group": {"r²SCAN+rVV10": "P1, with a polar distortion", "PBEsol": "R3, with a polar distortion", "LDA": "P1, with a polar distortion"}, "a_b_c_A": {"r²SCAN+rVV10": [3.881, 3.88, 3.881], "PBEsol": [3.877, 3.877, 3.877], "LDA": [3.858, 3.833, 3.815]}, "angles_deg": {"r²SCAN+rVV10": [90.1, 90.1, 90.1], "PBEsol": [90.0, 90.0, 90.0], "LDA": [90.0, 90.0, 90.2]}, "volume_per_formula_unit_A3": {"r²SCAN+rVV10": 58.45, "PBEsol": 58.29, "LDA": 56.41}, "mean_polar_shift_of_Ti_along_a_b_c_A": {"r²SCAN+rVV10": [0.056, 0.054, 0.054], "PBEsol": [0.07, 0.069, 0.069], "LDA": [0.015, 0.052, 0.0]}, "polarisation_of_the_ions'_shifts_by_formal_charges_uC_per_cm2": {"r²SCAN+rVV10": 15.7, "PBEsol": 20.6, "LDA": 9.4}, "mean_angle_at_the_anions_that_join_octahedra_deg": {"r²SCAN+rVV10": 166.4, "PBEsol": 164.9, "LDA": 165.1}, "what_explains_them_in_r²SCAN+rVV10": {"by_element": {"Sr": {"mean_bond_A": 2.709, "shortest_bond_A": 2.554, "coordination": 11.0, "largest_shift_A": 0.08, "mean_PBEsol_born_charge_along_a_b_c_e": [2.53, 2.53, 2.53]}, "Ca": {"mean_bond_A": 2.589, "shortest_bond_A": 2.437, "coordination": 8.8, "largest_shift_A": 0.16, "mean_PBEsol_born_charge_along_a_b_c_e": [2.53, 2.53, 2.53]}, "Ti": {"mean_bond_A": 1.946, "shortest_bond_A": 1.893, "coordination": 5.9, "largest_shift_A": 0.12, "mean_PBEsol_born_charge_along_a_b_c_e": [6.89, 6.9, 6.92]}, "O": {"largest_shift_A": 0.32, "mean_PBEsol_born_charge_along_a_b_c_e": [-3.14, -3.14, -3.15]}}, "framework's_bonds": {"ideal": 48, "lost": 0, "new": 0}, "valence_edge": {"over_the_mean_potential_at_the_oxygen_cores_eV": 122.09, "elements'_shares": {"O": 0.97}}, "conduction_edge": {"over_the_mean_potential_at_the_oxygen_cores_eV": 124.74, "elements'_shares": {"Ti": 0.92, "O": 0.05}}}, "changes": {"from": "perovskite SrTiO₃, stress-free", "1000 over the mean static permittivity": {"r²SCAN+rVV10": 4.2, "PBEsol": 5.5, "LDA": 2.9, "methods_agree_on_the_sign": "yes"}, "the gap, in eV": {"r²SCAN+rVV10": 0.27, "PBEsol": 0.23, "LDA": 0.16, "HSE06": 0.29, "dielectric-dependent hybrid": 0.3, "methods_agree_on_the_sign": "yes"}}, "a_further_search": "A search three times as long as the first, from another seed, ended no more than 0.5 meV per formula unit lower in PBEsol.", "r²SCAN+rVV10_structure": {"cell_A": [[3.884, -3.883, 0.0], [3.873, 3.871, 7.757], [-3.884, -3.883, 7.768]], "fractional_positions": {"Sr": "0.5000 0.0040 0.4986; 0.5002 0.2538 0.7487; 0.0000 0.0040 0.9986; 0.0002 0.2538 0.2487; 0.9999 0.5046 0.4984; 0.4999 0.5046 0.9984", "Ca": "0.0004 0.7640 0.7453; 0.5004 0.7640 0.2453", "Ti": "0.0002 0.1308 0.6230; 0.0001 0.3838 0.8720; 0.5002 0.1308 0.1230; 0.5001 0.3838 0.3720; 0.5002 0.6320 0.6226; 0.5001 0.8785 0.8738; 0.0002 0.6320 0.1226; 0.0001 0.8785 0.3738", "O": "0.0343 0.9931 0.5033; 0.2308 0.9929 0.7694; 0.9696 0.2462 0.7512; 0.7333 0.9938 0.7344; 0.5343 0.9931 0.0033; 0.2333 0.9938 0.2344; 0.7308 0.9929 0.2694; 0.4696 0.2462 0.2512; 0.2657 0.2457 0.5168; 0.7658 0.2463 0.4857; 0.5344 0.4971 0.5013; 0.2323 0.4978 0.7333; 0.7315 0.4969 0.7684; 0.4432 0.7463 0.7509; 0.2658 0.2463 0.9857; 0.0344 0.4971 0.0013; 0.2315 0.4969 0.2684; 0.9432 0.7463 0.2509; 0.2794 0.7465 0.4726; 0.7657 0.2457 0.0168; 0.7323 0.4978 0.2333; 0.7786 0.7458 0.5301; 0.2786 0.7458 0.0301; 0.7794 0.7465 0.9726"}}, "notes_on_the_results": {"doubts": ["The functionals differ more than twofold on the static permittivity normal to the layers.", "The functionals differ more than twofold on the polarisation of its ions' shifts, so their static permittivities are for different states.", "In r²SCAN+rVV10, PBEsol and the LDA a field of 1 MV/cm seems to switch the cell to another polarisation or form, which may even lie slightly lower, so the permittivity between the fields includes that jump, and may not be reversible.", "In r²SCAN+rVV10, PBEsol and the LDA the cell is polar, so its permittivity may be a frozen ferroelectric's, and far from that at room temperature.", "In the LDA a vibration is so flat that the space group, and the directions of any tilts or polarisation, aren't settled."]}, "run_times": ["a search with the learned potential PET-MAD, 4 runs (20 to 40 atoms): 93 to 692 s each on 16 vCPUs (AMD EPYC).", "PBEsol relaxation in VASP, 7 runs (40 atoms): 320 to 893 s each on 32 vCPUs (AMD EPYC).", "PBEsol forces on displaced atoms in VASP, 7 runs (40 atoms): 1,338 to 1,975 s each on 32 vCPUs (AMD EPYC, Intel Xeon).", "r²SCAN+rVV10 relaxation in VASP, 2 runs (40 atoms): 694 to 1,210 s each on 32 vCPUs (AMD EPYC).", "PBEsol permittivity and Born charges by perturbation theory in VASP, 2 runs (40 atoms): 1,369 to 1,790 s each on 32 vCPUs (AMD EPYC).", "r²SCAN+rVV10 forces on displaced atoms in VASP, 5 runs (40 atoms): 729 to 1,358 s each on 32 vCPUs (AMD EPYC).", "r²SCAN+rVV10 relaxation under constant forces in VASP, 6 runs (40 atoms): 976 to 2,170 s each on 32 vCPUs (AMD EPYC).", "r²SCAN+rVV10 levels on a fine mesh in VASP (40 atoms): 744 s on 32 vCPUs (AMD EPYC).", "PBEsol relaxation under constant forces in VASP, 3 runs (40 atoms): 333 to 1,272 s each on 32 vCPUs (AMD EPYC).", "PBEsol levels on a fine mesh in VASP, 2 runs (40 atoms): 407 to 507 s each on 32 vCPUs (AMD EPYC, Intel Xeon).", "LDA relaxation in VASP, 2 runs (40 atoms): 1,104 to 1,238 s each on 32 vCPUs (AMD EPYC).", "LDA forces on displaced atoms in VASP, 3 runs (40 atoms): 1,045 to 1,977 s each on 32 vCPUs (AMD EPYC).", "LDA permittivity and Born charges by perturbation theory in VASP (40 atoms): 1,591 s on 32 vCPUs (Intel Xeon).", "LDA relaxation under constant forces in VASP, 2 runs (40 atoms): 629 to 680 s each on 32 vCPUs (Intel Xeon).", "LDA levels on a fine mesh in VASP (40 atoms): 565 s on 32 vCPUs (AMD EPYC).", "HSE06 single point in VASP, 3 runs (20 to 40 atoms): 371 to 1,100 s each on 32 vCPUs (AMD EPYC).", "dielectric-dependent hybrid single point in VASP (40 atoms): 1,026 s on 32 vCPUs (Intel Xeon).", "PBEsol relaxation in VASP, 4 runs (20 atoms): 103 to 316 s each on 16 vCPUs (AMD EPYC, Intel Xeon).", "PBEsol forces on displaced atoms in VASP, 4 runs (20 atoms): 582 to 1,289 s each on 16 vCPUs (AMD EPYC).", "r²SCAN+rVV10 relaxation in VASP, 3 runs (20 atoms): 293 to 1,237 s each on 16 vCPUs (AMD EPYC).", "PBEsol permittivity and Born charges by perturbation theory in VASP, 2 runs (20 atoms): 872 to 1,308 s each on 16 vCPUs (AMD EPYC).", "r²SCAN+rVV10 forces on displaced atoms in VASP, 6 runs (20 atoms): 498 to 1,066 s each on 16 vCPUs (AMD EPYC, Intel Xeon).", "LDA relaxation in VASP, 2 runs (20 atoms): 141 to 856 s each on 16 vCPUs (AMD EPYC).", "LDA forces on displaced atoms in VASP, 4 runs (20 atoms): 135 to 623 s each on 16 vCPUs (AMD EPYC).", "PBEsol levels on a fine mesh in VASP, 2 runs (20 atoms): 107 to 176 s each on 16 vCPUs (AMD EPYC, Intel Xeon)."]}